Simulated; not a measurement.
{"formula": "C6H12N2S4", "space_group": "C2/m", "property": "effective masses", "method": {"name": "r²SCAN+rVV10 without spin–orbit coupling or phonons, as the bare bands' conductivity masses, averaged over each edge's carriers at 300 K", "program": "The DFT code and BoltzTraP2 26.3.1", "known_error": "We have no test on crystals of molecules, whose masses depend strongly on the functional, and whose real carriers often hop as small polarons."}, "notes": ["A carrier's mass is the harmonic mean over directions.", "The distance to the next band is the least at one k-point, among the states within 0.1 eV of the edge.", "Coordinates of k are in the reciprocal axes of the conventional cell.", "The remaining notes are on the crystal's structure and ground state.", "In a crystal of molecules, the gap in r²SCAN+rVV10 was typically 35 to 45% narrower than by G₀W₀ in our tests."], "structure": {"cell": {"a": 10.431, "b": 6.857, "c": 8.105, "beta": 116.65}, "sites": [["C", "4i", 0.1355, 0, 0.4192], ["C", "4i", 0.2587, 0, 0.922], ["C", "4i", 0.3456, 0, 0.3021], ["H", "4i", 0.0195, 0, 0.3687], ["H", "4i", 0.3008, 0, 0.8209], ["H", "8j", 0.1808, 0.131, 0.5005], ["H", "8j", 0.1939, 0.1304, 0.9036], ["N", "4i", 0.4276, 0, 0.4781], ["S", "4i", 0.1597, 0, 0.2131], ["S", "4i", 0.4171, 0, 0.142]], "relaxed_in": "r²SCAN+rVV10", "starting_structure": "a measured one from the Crystallography Open Database"}, "values": {"electron_mass_mₑ": 0.93, "electron_masses_by_direction_mₑ": {"at 19° from the normal to the bc plane": 0.6, "at 19° from c": 0.92, "along b": 2.1}, "electron_density_of_states_mass_mₑ": 1.0, "effective_density_of_conduction_states_at_300_K_per_cm3": 2.5e+19, "conduction_bottom_at": "zone-boundary point k = (1, 0, 0)", "distance_to_the_next_conduction_band_eV": 1.53, "hole_mass_mₑ": 1.9, "hole_masses_by_direction_mₑ": {"at 17° from the normal to the bc plane": 1.3, "along b": 1.6, "at 17° from c": 4.6}, "hole_density_of_states_mass_mₑ": 1.9, "effective_density_of_valence_states_at_300_K_per_cm3": 6.8e+19, "valence_top_at": "Γ", "distance_to_the_next_valence_band_eV": 0.81}, "ground_state": {"method": "r²SCAN+rVV10", "program": "dft", "energy_above_hull_meV_per_atom": 213, "magnetic_order": "none"}, "notes_on_the_results": {"notes": ["The remaining notes are on the crystal's structure and ground state.", "Its volume ends 8% smaller than in the measured structure from which it began. The calculation leaves out thermal and zero-point expansion."]}, "run_times": {"this_property": ["r²SCAN+rVV10 single point with band energies, 5 runs (24 atoms, 45 k-points): from 6 s (bands at 260 k-points) to 15 s (bands at 320 k-points) on 16 vCPUs (AMD EPYC), summing to 51 s.", "BoltzTraP2, band interpolation and Boltzmann transport (24 atoms, 2 bands, 559 irreducible k-points): 5 s on 4 vCPUs (AMD EPYC).", "Together these used 14 vCPU-minutes."]}}